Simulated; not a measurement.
{"formula": "Ba2Ag5Al5", "space_group": "Amm2", "property": "orbital make-up of the electronic states", "method": {"name": "r²SCAN, with Löwdin's projections of the states", "program": "our DFT code", "known_error": "In our tests on 61 crystals, our DFT code and VASP agreed within 0.05 eV on a centre and 1 point on a share nine times in ten, but another choice of orbitals often changes a share by 10 to 60% of itself, and typically moves a centre by 0.1 eV, or by 0.3 for an early metal's d and 0.7 for a metal's p."}, "notes": ["Our DFT code projects the states on free atoms' orbitals, made orthogonal by Löwdin's method, and our own script averages over energy, so counts and shares are approximate.", "A shell's centre is the mean energy of the middle 80% of its filled states, over all its element's atoms, and its marks are the means around their 10% and 90% points. Its count includes its share of the bonds, so a formally empty shell has one too.", "Energies are from the Fermi level, and states are counted down to −12 eV, or −17 for Ba 5p and Al 3p. A shell may have gaps between its marks, so its centre is a mean and needn't be a level. Weight in a distant band can pull a mark far out, and the centre too.", "Densities of states are of both spins, and are converged to about 5%, except beside narrow peaks and in dips. Those at the Fermi level are averaged over about 0.1 eV, so beside a steep edge they take in its tail.", "The rest of the states lies in shells that aren't named, such as most elements' outer s, or in no orbital, as between the atoms. Most metals' empty p shells aren't projected on, so their neighbours' counts and shares take in part of that weight.", "The empty d shell of Ba is projected on for the shares, and not for the counts.", "The d shell of Ba is wide enough to take in part of the neighbours' states, so its weight at the Fermi level can be too high.", "These states are calculated without spin–orbit coupling, which would split Ba 5p."], "values": {"filled_shells": {"Ba 5p": {"electrons_per_atom": 6.0, "centre_eV": -13.96, "lower_mark_eV": -14.2, "upper_mark_eV": -13.6}, "Ag 4d": {"electrons_per_atom": 9.8, "centre_eV": -5.41, "lower_mark_eV": -6.2, "upper_mark_eV": -4.5}, "Al 3p": {"electrons_per_atom": 2.7, "centre_eV": -3.01, "lower_mark_eV": -7.0, "upper_mark_eV": -0.5}}, "states_at_the_fermi_level_per_eV_per_atom": 0.35, "mean_states_per_eV_per_atom_in_ranges_from_the_fermi_level": {"−1.5 to 0 eV": 0.4, "−0.3 to 0 eV": 0.33, "0 to 0.3 eV": 0.33, "0 to 1.5 eV": 0.32}, "shares_at_the_fermi_level_percent": {"Al 3p": 41, "Ba 5d": 31, "Ag 4d": 5, "the rest": 23}, "states_at_the_fermi_level_per_eV_per_atom_of_its_element": {"Ba 5d": 0.64, "Ag 4d": 0.045, "Al 3p": 0.34}}, "structure": {"cell": {"a": 5.503, "b": 11.073, "c": 8.714}, "sites": [["Ba", "2a", 0, 0, 0], ["Ba", "2b", 0.5, 0, 0.3419], ["Ag", "2a", 0, 0, 0.6041], ["Ag", "4d", 0, 0.2, 0.3848], ["Ag", "4e", 0.5, 0.1917, 0.9337], ["Al", "2b", 0.5, 0, 0.7456], ["Al", "8f", 0.2502, 0.2045, 0.6573]], "relaxed_in": "r²SCAN", "starting_structure": "a calculated one from the Materials Project"}, "ground_state": {"method": "r²SCAN", "program": "our DFT code", "energy_above_hull_meV_per_atom": 0, "magnetic_order": "none"}, "notes_on_the_results": {"notes": ["Within 1.5 eV of the Fermi level the density of states, per eV and atom and averaged over about 0.1 eV, is highest (0.50) at −0.50 eV. It stays above half of that from −2.28 to +0.42 eV, which reaches beyond those 1.5 eV. Within 1.5 eV of the Fermi level it is lowest (0.24) at +0.55 eV."]}, "run_times": {"this_property": ["Our DFT code, r²SCAN single point with density of states, 2 runs (12 atoms, 175 k-points, 1,200-point k-mesh for the density of states): 53 to 54 s each on 16 vCPUs (AMD EPYC).", "Of these, the runs added for the analysis of the shells (methods run: r²SCAN) used 14 vCPU-minutes.", "Of these, the runs added for the analysis of the Fermi level (methods run: r²SCAN) used 14 vCPU-minutes.", "A calculation may also rest on runs that weren't added for it."]}}